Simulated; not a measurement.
{"material": "amorphous SiO₂/largely crystalline HfO₂ with an oxide layer of 75% Ti and 25% Lu", "family": "dipole layers between amorphous silica and largely crystalline hafnia", "design": {"dopant": "Ti", "codopant": "Lu", "share": 25}, "added_cations_1e14_per_cm2": {"Lu": 1.81, "Ti": 5.44}, "method": "Learned potentials made this structure. NEP89 quenched the two films, and PET-MAD relaxed them, and then, with every mass set to 25 u, melted the middle of the stack at 5000 K, held it at 3200 K for 4.5 ps, cooled it to 1400 K in 9 ps and then to 100 K, and relaxed it. r²SCAN at 500 eV (PAW, Γ point, dipole correction) then relaxed it for up to 12 steps, towards 0.12 eV/Å. Atoms tagged 0 stayed where the potentials put them, and those tagged 2 moved as one body. The undoped stacks' and crystalline oxides' values were calculated beforehand in the DFT code, with the same PAW files. A threshold shift is the vacuum step of a blank, which is the same stack with a layer of HfO₂, less this stack's.", "check_against_measurements": "This method missed its check: for six elements, differences between mean shifts were 0.32 V off, where 0.25 was allowed and predicting no change gives 0.44. That supports a large change's direction, and not its size. The other quantities are unchecked. No measured shift was compared for Lu. Measured with Ti alone, in other stacks: about +0.25 V for 1 nm of its oxide (Maeng et al., Applied Physics Letters 96, 082905, 2010).", "limits": "There is no silicon channel, gate metal or fixed charge, and the layer was put at the interface by hand. The potentials have no explicit long-range electrostatics. PET-MAD's energies favour large dipoles more than r²SCAN's do, so it probably exaggerates differences between layers. The slab's free faces can set its gap. The melt's height is fixed by an assumed volume for each oxide, which the added thickness mostly repeats.", "note": "This is one small glass. Its step scatters from glass to glass by 0.6 to 1.2 V, depending on the layer, so only the mean of many is a prediction. A state's shares are as the DFT code divides it among the atoms, and another division would give other shares.", "zero_of_the_shifts": "The blank only adds HfO₂ to HfO₂, which should shift nothing, yet its vacuum step lies 0.26 ± 0.05 V from that of the stack with no layer, for an unknown cause. So the zero of these shifts is unsure by about that much, and those from the blank were mostly more negative than the measured ones. This layer's mean shift is negative from the blank and positive from the stack with no layer, so the calculation doesn't show which way it moves a threshold.", "threshold_shift_of_all_cells_V": {"mean": -0.099, "standard_error": 0.064, "cells": 126, "mean_from_the_stack_with_no_layer": 0.167}, "r2SCAN": {"vacuum_step_hafnia_less_silica_eV": -0.777, "slab_gap_eV": 2.682, "highest_filled_state_shares": {"Si": 0.0, "O": 0.95, "Hf": 0.05, "Ti": 0.0, "Lu": 0.0}, "lowest_empty_state_shares": {"Si": 0.0, "O": 0.2, "Hf": 0.02, "Ti": 0.77, "Lu": 0.0}, "threshold_shift_V": -1.002, "largest_force_left_eV_per_angstrom": 0.062, "dopants": {"Lu": {"effective_coordination_number": 5.32, "oxygen_bond_angstrom": 2.184, "share_of_its_oxygens_on_Si": 0.6, "share_of_its_oxygens_on_Hf": 0.3}, "Ti": {"effective_coordination_number": 4.17, "oxygen_bond_angstrom": 1.869, "share_of_its_oxygens_on_Si": 0.35, "share_of_its_oxygens_on_Hf": 0.52}}, "Si_O_Si_bridges": 42, "oxygens_on_one_Si": 12, "O_O_bonds": 0}, "structure_from_the_learned_potentials": {"cell_angstrom": [10.5, 10.5, 29.0], "elements": "Si O O Si O O O O O O O O O O Si O O O O Si O Si O Si O O O Si O O Si O Si Si O O O O O Si O O Si Si Si Si Si O O O O O O Si Si O O O Si Si Si Si O O O O O O Si Si O O O O O Hf O O Hf Hf O O O Hf Hf O Hf O Hf O O Hf O O O O O O O O O O Hf Hf O Hf O Hf Hf Hf O O Hf O O O O O O O O Hf O O O O O O Hf O O Hf O Hf Hf O Hf O Hf Hf Hf O O O O O O O Ti Lu O O O O O O Lu O O Ti Ti Ti Ti O Ti O O", "tags": "01100000110010110111111101010010011001101110101111100110110000110000011012222112121222122211122222122121112111112111221112112121122211112221212211111111111111111111111", "positions_angstrom": [[5.218, 5.362, 7.979], [0.968, 6.096, 11.688], [7.901, 3.82, 9.245], [4.324, 3.213, 6.09], [1.137, 1.319, 5.906], [6.629, 0.207, 6.109], [0.399, 10.289, 8.06], [4.559, 6.758, 7.42], [2.331, 2.992, 10.332], [0.718, 0.955, 10.276], [2.836, 3.386, 5.449], [2.194, 7.564, 6.636], [0.82, 7.973, 9.822], [7.838, 1.337, 8.226], [1.484, 3.718, 9.156], [9.594, 5.922, 9.942], [4.456, 1.588, 6.219], [9.313, 9.626, 9.894], [4.924, 6.919, 11.775], [7.776, 2.361, 14.371], [5.446, 5.5, 9.579], [4.262, 9.96, 9.402], [3.265, 0.507, 10.123], [5.631, 2.629, 11.942], [0.028, 6.51, 5.488], [9.335, 5.486, 13.388], [10.154, 7.907, 7.641], [0.656, 6.385, 10.133], [5.563, 3.87, 5.214], [4.366, 4.037, 7.513], [7.852, 6.316, 13.05], [4.326, 9.26, 6.268], [7.028, 4.199, 5.916], [9.277, 4.628, 9.01], [9.789, 0.138, 12.292], [3.38, 8.829, 8.632], [7.637, 2.713, 6.124], [5.218, 9.223, 10.468], [2.02, 1.319, 12.45], [1.472, 2.885, 6.185], [5.023, 4.147, 11.796], [8.5, 7.707, 12.668], [5.035, 8.557, 11.951], [0.607, 7.782, 6.318], [0.377, 6.189, 13.164], [0.201, 0.11, 6.439], [9.765, 0.472, 10.728], [7.155, 5.601, 11.761], [6.367, 5.61, 17.343], [6.723, 2.659, 13.177], [3.619, 9.136, 12.548], [1.792, 2.91, 7.776], [9.182, 0.542, 6.128], [5.617, 5.55, 11.204], [7.613, 2.244, 9.576], [9.522, 5.233, 7.538], [6.241, 2.238, 10.454], [10.391, 3.504, 9.362], [10.381, 8.952, 8.874], [7.81, 1.194, 6.624], [5.103, 0.162, 6.661], [3.623, 8.076, 7.207], [1.644, 5.367, 9.263], [8.68, 1.638, 10.606], [5.194, 0.178, 8.268], [0.514, 9.245, 5.604], [6.644, 5.122, 7.211], [0.252, 3.848, 5.712], [9.777, 5.136, 5.95], [2.151, 1.447, 10.808], [1.191, 5.148, 14.122], [8.309, 4.967, 5.228], [0.362, 4.389, 20.14], [5.532, 8.424, 21.961], [5.533, 5.705, 21.776], [2.035, 6.959, 23.358], [2.034, 5.706, 21.776], [10.278, 8.747, 16.59], [8.962, 0.834, 19.75], [5.53, 1.704, 23.35], [7.92, 3.502, 15.58], [3.78, 0.411, 23.714], [3.566, 9.496, 20.117], [7.281, 9.542, 22.247], [0.282, 4.297, 22.264], [2.03, 3.179, 21.968], [0.53, 2.86, 17.639], [7.279, 2.851, 23.784], [9.029, 1.704, 23.352], [9.032, 3.182, 21.971], [0.571, 6.795, 19.366], [5.47, 6.466, 15.825], [7.316, 4.896, 19.928], [7.281, 8.106, 23.78], [2.026, 0.456, 21.763], [9.036, 5.71, 21.783], [9.029, 0.457, 21.764], [2.034, 8.426, 21.96], [9.755, 1.374, 16.751], [0.28, 2.851, 23.786], [5.53, 0.453, 21.762], [1.899, 10.174, 14.542], [3.782, 4.294, 22.257], [2.094, 0.488, 19.647], [3.783, 4.603, 20.193], [5.416, 5.606, 19.442], [3.784, 8.108, 23.779], [0.198, 8.549, 18.562], [5.751, 0.057, 16.137], [2.076, 5.452, 19.584], [7.528, 0.786, 14.914], [2.006, 9.392, 18.146], [5.533, 6.958, 23.359], [3.552, 6.661, 18.734], [5.863, 7.755, 19.037], [9.13, 9.93, 18.319], [7.279, 0.409, 23.719], [3.785, 5.662, 23.731], [5.979, 1.97, 16.806], [7.698, 2.063, 18.985], [0.694, 3.04, 15.55], [3.783, 9.542, 22.243], [4.416, 0.449, 14.798], [8.699, 7.379, 18.828], [7.283, 5.663, 23.737], [2.325, 1.859, 17.736], [9.033, 8.429, 21.969], [0.282, 1.687, 19.327], [9.24, 5.504, 19.56], [5.532, 3.178, 21.965], [0.29, 5.663, 23.74], [2.029, 1.704, 23.351], [4.672, 0.052, 17.835], [7.213, 3.481, 17.652], [3.961, 8.628, 18.375], [7.323, 9.408, 16.818], [0.284, 9.544, 22.245], [0.277, 0.409, 23.72], [9.035, 6.961, 23.365], [4.274, 2.074, 18.195], [7.282, 4.296, 22.262], [0.324, 9.753, 20.171], [3.78, 2.852, 23.78], [0.287, 8.107, 23.779], [6.841, 6.312, 14.339], [3.654, 1.681, 19.949], [4.561, 1.5, 12.339], [6.156, 9.119, 12.938], [1.941, 5.559, 15.931], [0.409, 1.211, 13.948], [1.887, 7.324, 15.999], [0.51, 7.698, 13.685], [10.231, 5.471, 16.132], [9.215, 4.087, 18.091], [9.268, 2.551, 13.758], [4.913, 8.295, 16.404], [8.169, 9.618, 13.205], [5.354, 3.748, 18.517], [1.765, 4.624, 17.685], [0.936, 8.727, 15.093], [3.495, 0.275, 13.297], [9.041, 10.301, 16.396], [9.898, 4.256, 14.99], [9.772, 9.96, 14.692], [7.423, 8.673, 18.675], [7.444, 9.772, 20.095], [3.761, 5.443, 15.654]]}, "structure_after_r2SCAN": {"cell_angstrom": [10.5, 10.5, 29.0], "elements": "Si O O Si O O O O O O O O O O Si O O O O Si O Si O Si O O O Si O O Si O Si Si O O O O O Si O O Si Si Si Si Si O O O O O O Si Si O O O Si Si Si Si O O O O O O Si Si O O O O O Hf O O Hf Hf O O O Hf Hf O Hf O Hf O O Hf O O O O O O O O O O Hf Hf O Hf O Hf Hf Hf O O Hf O O O O O O O O Hf O O O O O O Hf O O Hf O Hf Hf O Hf O Hf Hf Hf O O O O O O O Ti Lu O O O O O O Lu O O Ti Ti Ti Ti O Ti O O", "tags": "01100000110010110111111101010010011001101110101111100110110000110000011012222112121222122211122222122121112111112111221112112121122211112221212211111111111111111111111", "positions_angstrom": [[5.218, 5.362, 7.979], [1.145, 5.948, 11.551], [7.943, 3.812, 9.237], [4.324, 3.213, 6.09], [1.137, 1.319, 5.906], [6.629, 0.207, 6.109], [0.399, 10.289, 8.06], [4.559, 6.758, 7.42], [2.385, 2.986, 10.326], [0.807, 0.947, 10.256], [2.836, 3.386, 5.449], [2.194, 7.564, 6.636], [0.85, 7.974, 9.803], [7.838, 1.337, 8.226], [1.525, 3.716, 9.154], [9.65, 5.935, 9.923], [4.456, 1.588, 6.219], [9.339, 9.637, 9.909], [5.092, 6.856, 11.782], [7.968, 2.208, 14.244], [5.453, 5.455, 9.573], [4.301, 9.93, 9.409], [3.345, 0.483, 10.17], [5.723, 2.585, 11.95], [0.028, 6.51, 5.488], [9.536, 5.313, 13.247], [10.154, 7.907, 7.641], [0.726, 6.371, 10.056], [5.563, 3.87, 5.214], [4.366, 4.037, 7.513], [8.063, 6.12, 12.89], [4.326, 9.26, 6.268], [7.028, 4.199, 5.916], [9.315, 4.629, 9.016], [9.914, 0.114, 12.266], [3.38, 8.829, 8.632], [7.637, 2.713, 6.124], [5.294, 9.157, 10.425], [2.113, 1.276, 12.466], [1.472, 2.885, 6.185], [5.104, 4.101, 11.825], [8.665, 7.524, 12.486], [5.169, 8.494, 11.918], [0.607, 7.782, 6.318], [0.581, 5.988, 13.037], [0.201, 0.11, 6.439], [9.851, 0.49, 10.72], [7.293, 5.439, 11.625], [6.614, 5.308, 17.203], [6.86, 2.613, 13.138], [3.756, 9.061, 12.517], [1.792, 2.91, 7.776], [9.182, 0.542, 6.128], [5.717, 5.471, 11.183], [7.669, 2.238, 9.578], [9.522, 5.233, 7.538], [6.305, 2.202, 10.455], [10.436, 3.52, 9.394], [10.381, 8.952, 8.874], [7.81, 1.194, 6.624], [5.103, 0.162, 6.661], [3.623, 8.076, 7.207], [1.685, 5.367, 9.137], [8.764, 1.648, 10.588], [5.194, 0.178, 8.268], [0.514, 9.245, 5.604], [6.644, 5.122, 7.211], [0.252, 3.848, 5.712], [9.777, 5.136, 5.95], [2.227, 1.44, 10.832], [1.4, 4.947, 13.977], [8.309, 4.967, 5.228], [0.705, 4.02, 19.939], [5.879, 8.041, 21.791], [5.88, 5.322, 21.606], [2.382, 6.576, 23.188], [2.381, 5.323, 21.606], [10.567, 8.431, 16.431], [9.311, 0.473, 19.606], [5.877, 1.321, 23.18], [8.131, 3.29, 15.504], [4.127, 0.028, 23.544], [3.894, 9.134, 19.942], [7.628, 9.158, 22.076], [0.629, 3.914, 22.094], [2.376, 2.796, 21.798], [0.838, 2.58, 17.531], [7.626, 2.468, 23.614], [9.376, 1.321, 23.182], [9.379, 2.799, 21.801], [0.884, 6.464, 19.253], [5.735, 6.144, 15.675], [7.656, 4.548, 19.716], [7.628, 7.722, 23.61], [2.372, 0.072, 21.593], [9.383, 5.327, 21.612], [9.376, 0.074, 21.593], [2.381, 8.043, 21.79], [10.207, 1.037, 16.48], [0.626, 2.467, 23.615], [5.877, 0.07, 21.592], [2.084, 10.024, 14.49], [4.129, 3.911, 22.086], [2.424, 0.142, 19.487], [4.099, 4.261, 20.022], [5.726, 5.283, 19.279], [4.13, 7.724, 23.609], [0.525, 8.198, 18.402], [6.038, -0.211, 15.945], [2.408, 5.132, 19.419], [7.742, 0.615, 14.712], [2.318, 9.06, 17.966], [5.88, 6.574, 23.189], [3.875, 6.335, 18.567], [6.187, 7.432, 18.87], [9.48, 9.606, 18.154], [7.626, 0.026, 23.549], [4.132, 5.279, 23.561], [6.314, 1.647, 16.709], [8.09, 1.72, 18.817], [0.914, 2.949, 15.46], [4.13, 9.159, 22.072], [4.583, 0.298, 14.774], [9.025, 7.046, 18.639], [7.63, 5.28, 23.566], [2.643, 1.588, 17.587], [9.38, 8.045, 21.798], [0.605, 1.326, 19.171], [9.582, 5.177, 19.392], [5.879, 2.795, 21.795], [0.637, 5.28, 23.57], [2.376, 1.321, 23.181], [4.979, -0.276, 17.66], [7.518, 3.172, 17.559], [4.273, 8.308, 18.187], [7.63, 9.145, 16.647], [0.631, 9.161, 22.074], [0.624, 0.026, 23.55], [9.382, 6.578, 23.195], [4.587, 1.745, 18.045], [7.628, 3.913, 22.092], [0.656, 9.384, 20.005], [4.127, 2.468, 23.61], [0.634, 7.724, 23.608], [7.099, 6.075, 14.205], [3.994, 1.311, 19.792], [4.664, 1.456, 12.357], [6.309, 9.039, 12.899], [2.211, 5.269, 15.749], [0.536, 1.056, 14.017], [2.183, 7.056, 15.81], [0.73, 7.5, 13.54], [10.417, 5.39, 15.989], [9.552, 3.786, 17.893], [9.453, 2.444, 13.647], [5.218, 7.972, 16.227], [8.367, 9.429, 13.077], [5.669, 3.412, 18.393], [2.035, 4.362, 17.511], [1.22, 8.475, 14.959], [3.619, 0.192, 13.291], [9.36, 9.973, 16.26], [10.062, 4.121, 14.932], [9.984, 9.643, 14.543], [7.734, 8.335, 18.486], [7.793, 9.4, 19.926], [4.013, 5.138, 15.483]]}, "run_times": ["melt and quench of 2 cells with the learned potential PET-MAD, 64 runs (167 atoms): 2,076 to 5,847 s each on 4 vCPUs (AMD EPYC, Intel Xeon).", "r²SCAN relaxation, 128 runs (167 atoms): 122 to 1,165 s each on 16 vCPUs (AMD EPYC, Intel Xeon).", "HSE06 single point, 4 runs (167 atoms): 754 to 1,381 s each on 16 vCPUs (Intel Xeon)."]}